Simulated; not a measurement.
{"material": "amorphous In₅₃Ga₂₁Zn₁₆Sn₁₀ oxide", "nominal_atomic_percent": {"Ga": 8.5, "In": 21.46, "O": 59.51, "Sn": 4.05, "Zn": 6.48}, "how_its_cells_were_made": "The learned potential PET-MAD-S 1.6 cooled 6 melts of about 100 atoms (starting temperature 3000 to 3600 K) at 66 to 200 K/ps, with its pressure corrected to DFT's, to 45% of their starting temperature, and then to 300 K in a few ps. VASP, in r²SCAN+rVV10 without spin, then relaxed each glass's atoms and volume at 0 K. Springs kept the hot anions from pairing. So fast a quench leaves more disorder than a real glass has, and the composition may really crystallise or unmix.", "cell": "Number 1 of 6. One cell's values scatter about the glass's.", "atoms_in_the_cell": {"Ga": 9, "In": 21, "O": 59, "Sn": 4, "Zn": 6}, "structure": {"method": "A learned potential's quench, last relaxed in r²SCAN+rVV10 by our DFT code.", "cubic_cell_side_angstrom": 10.801, "positions_angstrom": {"Ga": [[9.26, 10.15, 5.61], [2.46, 0.81, 10.18], [7.7, 3.89, 9.65], [3.18, 7.66, 3.09], [0.05, 1.74, 4.07], [5.12, 1.68, 0.24], [4.01, 10.6, 2.15], [4.17, 9.51, 5.24], [1.72, 2.51, 1.62]], "In": [[10.77, 10.02, 8.8], [1.58, 5.52, 0.27], [6.66, 0.63, 5.73], [9.57, 3.39, 6.31], [6.85, 8.73, 7.75], [9.78, 6.65, 8.28], [7.53, 2.59, 1.55], [4.64, 2.88, 7.81], [1.41, 5.15, 7.43], [4.27, 4.53, 1.93], [7.72, 0.97, 8.77], [1.49, 1.2, 6.74], [10.52, 3.01, 9.51], [10.12, 0.3, 0.93], [1.36, 4.87, 3.77], [6.96, 5.63, 7.42], [5.5, 8.98, 10.64], [2.23, 8.57, 0.01], [7.48, 9.82, 2.48], [10.67, 7.93, 2.89], [3.75, 2.05, 4.59]], "O": [[8.16, 7.35, 6.9], [5.49, 6.63, 6.4], [8.78, 6.31, 1.15], [5.91, 4.35, 8.84], [7.76, 7.08, 3.79], [6.17, 1.97, 4.19], [7.82, 4.23, 2.81], [2.9, 6.84, 10.01], [0.37, 1.41, 2.32], [8.18, 5.6, 9.1], [9.51, 1.23, 5.24], [10.16, 5.43, 6.58], [5.58, 0.01, 1.16], [7.74, 4.46, 5.8], [5.38, 9.87, 6.6], [8.75, 2.96, 8.29], [5.68, 5.64, 0.68], [2.17, 5.73, 5.52], [9.67, 0.79, 9.7], [0.75, 4.21, 1.7], [6.52, 8.25, 1.54], [6.41, 1.85, 7.35], [8.37, 0.81, 1.93], [10.05, 8.52, 4.95], [10.39, 6.02, 3.55], [0.13, 10.17, 6.68], [3.69, 9.81, 9.84], [4.73, 3.78, 5.55], [3.46, 8.88, 1.71], [1.28, 2.24, 10.61], [6.78, 9.99, 9.39], [0.64, 2.99, 7.45], [1.82, 0.25, 8.51], [5.62, 7.39, 9.16], [1.68, 8.35, 3.95], [4.21, 0.06, 3.95], [1.7, 1.24, 4.72], [0.92, 7.43, 7.59], [4.08, 1.68, 9.53], [10.7, 3.51, 4.49], [0.68, 7.39, 0.92], [2.79, 9.38, 6.39], [3.38, 4.37, 0.04], [3.62, 1.42, 6.67], [8.99, 3.56, 0.26], [4.56, 8.09, 4.19], [6.83, 2.21, 10.3], [7.61, 10.0, 4.52], [2.84, 3.26, 3.06], [0.38, 5.11, 9.34], [1.0, 10.22, 10.78], [9.47, 9.21, 1.78], [3.49, 4.82, 7.97], [3.09, 1.11, 1.22], [2.77, 6.02, 2.47], [8.16, 10.4, 7.1], [5.56, 5.46, 3.43], [5.43, 2.8, 1.68], [9.59, 8.44, 9.35]], "Sn": [[7.03, 6.31, 2.04], [1.09, 8.46, 5.92], [4.53, 5.69, 9.69], [6.46, 3.91, 4.4]], "Zn": [[6.17, 7.2, 4.75], [9.16, 6.48, 5.12], [9.67, 4.77, 1.96], [9.52, 7.8, 0.3], [3.98, 5.55, 6.06], [3.79, 10.38, 7.93]]}}, "density": {"method": "The volume that VASP's r²SCAN+rVV10 gave after the learned potential's quench.", "known_error": "It was 4% from the measured density (root mean square) in 45 oxide glasses and dense films.", "g_per_cm3": 6.39}, "thermal_conductivity": {"method": "Calculated by the harmonic theory of Allen and Feldman, in r²SCAN+rVV10 without spin, by our plane-wave PAW DFT code. That relaxed the cell's atoms again at its volume, to 0.003 eV/Å, and found its force constants by perturbation theory, at 500 eV and Γ. They were interpolated to 4×4×4 wavevectors, with the long-ranged forces of the Born charges. A mode's diffusivity sums its couplings to the others by the heat flux, and we gave that sum's delta function a Gaussian's standard deviation of 1 meV, which is four spacings of the lower half of the modes. The modes have Bose–Einstein statistics, and the structure is frozen at every temperature. Anharmonicity, the long free paths of sound waves, any electrons' heat and a film's interfaces are left out.", "known_error": "It usually reads low, and it failed its check on films. For about 55 bulk oxide glasses at room temperature, it gave a median 0.8 of the measured value, and 0.65 to 1.1 for eight in ten. About a quarter of those were measured as diffusivities, which we multiplied by our own heat capacities. For 19 oxide and nitride films the median was 0.8 too, but that range was 0.5 to 1.6, and it predicted the changes between one laboratory's films no better than assuming none. In–Zn and In–Ga–Zn oxides read 0.45 to 0.75, and no oxide of Hf or Zr could be checked. Other temperatures are nearly unchecked, and the cold values can be much lower still, as Si₃N₄'s was at 100 K.", "at_300_k_w_per_m_k": 0.787, "along_x_y_and_z_at_300_k_w_per_m_k": [0.808, 0.737, 0.816], "by_temperature_w_per_m_k": {"100 K": 0.443, "150 K": 0.583, "200 K": 0.678, "250 K": 0.743, "300 K": 0.787, "400 K": 0.841, "500 K": 0.869, "600 K": 0.886}}, "dielectric_response": {"method": "Perturbation theory in r²SCAN+rVV10 by our DFT code, on a shifted 2×2×2 mesh, with the ions' part from the harmonic modes at Γ. One soft mode can dominate that part in a cell.", "known_error": "These weren't themselves checked against measurements. In 356 oxide cells both constants were a median 2% above those of a method in VASP, whose static constant erred by about 25% against measured oxides. That one was 1.6 to 1.8 times too high for five of nine films with much La or Zr, and only 0.4 to 0.6 of the four highest measured constants, those of Nb₂O₅, SrTa₂O₆, LaLuO₃ and a bismuth borate.", "electronic_dielectric_constant": 4.25, "static_dielectric_constant": 14.1, "mean_born_charges_e": {"Ga": 3.0, "In": 3.24, "O": -2.1, "Sn": 3.95, "Zn": 2.19}}, "notes_on_the_results": {"remarks": ["1 of the 6 melts showed Bragg peaks at first, and ended amorphous only when cooled again, faster."]}, "run_times": ["r²SCAN+rVV10 relaxation, perturbation theory with a field and Allen–Feldman sums in our DFT code (99 atoms): 581 s on 16 vCPUs (AMD EPYC)."]}